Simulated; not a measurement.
{"formula": "UCoAl4", "space_group": "P-62m", "property": "orbital make-up of the electronic states", "method": {"name": "r²SCAN, with Löwdin's projections of the states", "program": "our DFT code", "known_error": "In our tests on 61 crystals, our DFT code and VASP agreed within 0.05 eV on a centre and 1 point on a share nine times in ten, but another choice of orbitals often changes a share by 10 to 60% of itself, and typically moves a centre by 0.1 eV, or by 0.3 for an early metal's d and 0.7 for a metal's p."}, "notes": ["Our DFT code projects the states on free atoms' orbitals, made orthogonal by Löwdin's method, and our own script averages over energy, so counts and shares are approximate.", "A shell's centre is the mean energy of the middle 80% of its filled states, over all its element's atoms, and its marks are the means around their 10% and 90% points. Its count includes its share of the bonds, so a formally empty shell has one too.", "Energies are from the Fermi level, and states are counted down to −12 eV, or −17 for U 6d and Al 3p. A shell may have gaps between its marks, so its centre is a mean and needn't be a level. Weight in a distant band can pull a mark far out, and the centre too.", "In reality the 5f states of U are much changed by spin–orbit coupling and by correlation, which are left out, so their figures are only a rough guide.", "Densities of states are of both spins, and are converged to about 5%, except beside narrow peaks and in dips. Those at the Fermi level are averaged over about 0.1 eV, so beside a steep edge they take in its tail.", "The rest of the states lies in shells that aren't named, such as most elements' outer s, or in no orbital, as between the atoms. Most metals' empty p shells aren't projected on, so their neighbours' counts and shares take in part of that weight.", "The d shell of U is wide enough to take in part of the neighbours' states, so its weight in the filled states and at the Fermi level can be too high.", "The remaining notes are on the crystal's structure and ground state.", "r²SCAN puts the magnetic metals Cr, Fe and Co too low in energy beside many of their compounds, so one that has been made can seem unstable, most of all where that element is among its competing phases.", "A partly filled 5f shell has several states in r²SCAN, and a calculation can end in one that is up to 0.1 eV per atom above the lowest, with another gap and another ranking of the magnetic orders. In our tests, r²SCAN's volumes for metals with moments on uranium ran from 4% too small to 7% too large.", "DFT can miss strong correlation in the 5f bands of uranium, so the real states at the Fermi level may be quite different.", "r²SCAN can give a metal moments that are too large, or that the real one lacks, and can choose the wrong order."], "caution": "The crystal's structure or ground state is in some doubt; see the notes after the results.", "structure": {"cell": {"a": 9.13, "c": 4.103}, "sites": [["U", "3f", 0.4062, 0, 0], ["Co", "1a", 0, 0, 0], ["Co", "2c", "1/3", "2/3", 0], ["Al", "3f", 0.7446, 0, 0], ["Al", "3g", 0.1663, 0, 0.5], ["Al", "6k", 0.1845, 0.7039, 0.5]], "relaxed_in": "r²SCAN", "starting_structure": "a measured one from the Crystallography Open Database"}, "values": {"filled_shells": {"U 6d": {"electrons_per_atom": 3.2, "centre_eV": -3.02, "lower_mark_eV": -6.6, "upper_mark_eV": -0.8}, "U 5f": {"electrons_per_atom": 3.0, "centre_eV": -0.71, "lower_mark_eV": -2.1, "upper_mark_eV": -0.2}, "Co 3d": {"electrons_per_atom": 8.0, "centre_eV": -2.04, "lower_mark_eV": -3.5, "upper_mark_eV": -0.9}, "Al 3p": {"electrons_per_atom": 2.0, "centre_eV": -3.69, "lower_mark_eV": -7.8, "upper_mark_eV": -1.0}}, "states_at_the_fermi_level_per_eV_per_atom": 0.53, "mean_states_per_eV_per_atom_in_ranges_from_the_fermi_level": {"−1.5 to 0 eV": 0.83, "−0.3 to 0 eV": 0.47, "0 to 0.3 eV": 0.48, "0 to 1.5 eV": 0.89}, "shares_at_the_fermi_level_percent": {"U 5f": 52, "Al 3p": 17, "Co 3d": 13, "U 6d": 9, "the rest": 9}, "states_at_the_fermi_level_per_eV_per_atom_of_its_element": {"U 6d": 0.3, "U 5f": 1.65, "Co 3d": 0.41, "Al 3p": 0.13}}, "ground_state": {"method": "r²SCAN", "program": "our DFT code", "energy_above_hull_meV_per_atom": 25, "magnetic_order": "antiferromagnetic"}, "notes_on_the_results": {"notes": ["Within 1.5 eV of the Fermi level the density of states, per eV and atom and averaged over about 0.1 eV, is highest (1.19) at the upper end of that range. Within 1.5 eV of the Fermi level it is lowest (0.42) at +0.15 eV.", "The remaining notes are on the crystal's structure and ground state.", "The ground state's moments on uranium are the spins alone, without the orbital moments that spin–orbit coupling brings. The real moments on uranium, and their order, may be quite different, and in many such metals they vanish."]}, "run_times": {"this_property": ["Our DFT code, r²SCAN single point with density of states (36 atoms, 5×5×5 k-mesh, 648-point k-mesh for the density of states, spin-polarised): 3.5 min on 16 vCPUs (AMD EPYC)."]}}